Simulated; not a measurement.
{"formula": "K3HBr2", "space_group": "P-3m1", "property": "Bader charges", "method": {"name": "r²SCAN+rVV10, with Bader's analysis of the density", "program": "our DFT code", "known_error": "In our tests on over 100 crystals, our DFT code's and VASP's mean charges of an element differed by 0.01 e in the median, and by about 0.3 e at most, in perchlorates, where our DFT code's match a calculation with all the electrons."}, "notes": ["A Bader charge is not an oxidation state: in a salt it's usually smaller, and in an alloy it also counts how the atoms share the space.", "Our own script averages the atoms' charges, and gives any maximum of the density on a bond between two like atoms of a non-metal or metalloid to those atoms.", "The remaining notes are on the crystal's structure and ground state.", "The gap in r²SCAN+rVV10 is typically 20 to 30% too narrow, by our tests."], "values": {"mean_charges_e": {"K": 0.82, "H": -0.79, "Br": -0.84}, "mean_basin_volumes_Å3": {"K": 22.9, "H": 25.1, "Br": 46.0}}, "structure": {"cell": {"a": 4.429, "c": 10.943}, "sites": [["K", "1a", 0, 0, 0], ["K", "2d", "1/3", "2/3", 0.3615], ["H", "1b", 0, 0, 0.5], ["Br", "2d", "1/3", "2/3", 0.8194]], "relaxed_in": "r²SCAN+rVV10", "starting_structure": "a calculated one from the Open Quantum Materials Database"}, "ground_state": {"method": "r²SCAN+rVV10", "program": "our DFT code", "energy_above_hull_meV_per_atom": 24, "magnetic_order": "none"}, "run_times": {"this_property": ["Our DFT code, r²SCAN+rVV10 single point with Bader charges (6 atoms, 243 k-points): 13 s on 4 vCPUs (Intel Xeon)."]}}